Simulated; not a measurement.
{"formula": "Sr2PbSi3O9", "space_group": "P-1", "property": "relaxed structure and formation energy", "method": {"name": "r²SCAN", "program": "dft", "known_error": "On oxides and halides in our tests, it missed measured formation enthalpies by 0.07 eV per atom and volumes by 1% on average. Its competing phases and elements may have used any of our builds. Put on one zero, their energies agreed within 0.13 meV per atom in nine of ten, but about one magnetic run in fifty ended in another state."}, "notes": ["A learned potential took the relaxation's first steps, and DFT finished it. No distortion of lower symmetry was looked for, except any that an order of spins or orbitals brings, so the crystal may be unstable against one.", "The values with spin–orbit coupling rest on a further run, with no atom moved. All the others leave it out. In our tests on four compounds of Pb, formation energies lay 0.12 eV per atom below measured enthalpies on average without the coupling, and 0.03 below with it.", "The hull is built from a list of measured and predicted phases of these elements, in the same method. Most of those were relaxed by a learned potential and then loosely by DFT, which in a few left the potential's cell as it was.", "Without spin–orbit coupling, which lowers free atoms of Tl, Pb, Bi and Po, the cohesive energy is too high.", "A label such as Sr1 counts that element's sites, in the structure's order.", "The formation energy is relative to fcc Sr (ferromagnetic in r²SCAN, unlike the real metal; the moments lower that metal by about 8 meV per Sr atom), fcc Pb, diamond Si and O₂ molecules.", "Our list of phases has no other structure of this formula, so none was compared.", "The gap in r²SCAN is typically 20 to 30% too narrow, by our tests.", "With spin–orbit coupling a gap in r²SCAN is usually too narrow, so it needn't be nearer the real one than the gap without."], "values": {"formation_energy_eV_per_atom": -2.966, "energy_above_hull_meV_per_atom": 5, "cohesive_energy_eV_per_atom": 6.03, "band_gap_eV": 4.81, "gap_is_direct": false, "least_direct_gap_eV": 4.82, "density_g_per_cm3": 4.67, "volume_Å3_per_atom": 14.49, "magnetic_order": "none", "formation_energy_with_spin_orbit_eV_per_atom": -2.945, "band_gap_with_spin_orbit_eV": 4.47, "least_direct_gap_with_spin_orbit_eV": 4.47, "dimensions_of_bonding": 3, "is_polar": false, "nearest_neighbours_Å": {"Si–O": 1.6, "Pb–O": 2.34, "Sr–O": 2.44}, "neighbours": {"Sr1": "6 O at 2.44 to 2.67 Å [SrO₆ octahedron, angles 79 to 108°; 1 more O at 3.34 Å]", "Sr2": "8 O at 2.47 to 2.95 Å [2 more O at 3.37 to 3.44 Å]", "Pb": "6 O at 2.34 to 2.96 Å [1 more O at 3.42 Å]", "Si1, Si2 and Si3": "4 O at 1.60 to 1.68 Å [SiO₄ tetrahedron, angles 101 to 118°]", "O1": "2 Si at 1.66 Å (123° apart)", "O2 and O7": "2 Si at 1.66 to 1.68 Å (124 to 125° apart) and 1 Sr at 2.81 to 2.95 Å", "O3, O6 and O8": "1 Si at 1.61 Å, 2 Sr at 2.44 to 2.59 Å and 1 Pb at 2.58 to 2.71 Å", "O4": "1 Si at 1.60 Å and 3 Sr (1 at 2.59, 1 at 2.61 and 1 at 2.67 Å)", "O5": "1 Si at 1.61 Å, 2 Pb at 2.43 and 2.96 Å and 1 Sr at 2.45 Å", "O9": "1 Si at 1.61 Å, 1 Pb at 2.34 Å (Si–O–Pb 136°) and 2 Sr at 2.68 and 2.69 Å"}, "shortest_distances_of_other_pairs_Å": {"Si–Si": 2.92, "Pb–Si": 3.14, "Sr–Si": 3.41, "Sr–Pb": 3.79, "Sr–Sr": 3.81, "Pb–Pb": 3.88}, "lowest_mixture_of_other_formulas": [{"formula": "SrSiO3", "space_group": "C2/c", "share_of_atoms": 0.667, "formation_energy_eV_per_atom": -3.271, "structure_is_from": "the Materials Project"}, {"formula": "PbSiO3", "space_group": "P2/c", "share_of_atoms": 0.333, "formation_energy_eV_per_atom": -2.371, "structure_is_from": "the Materials Project"}], "energy_above_that_mixture_meV_per_atom": 5}, "structure": {"cell": {"a": 6.966, "b": 7.024, "c": 9.798, "alpha": 86.15, "beta": 69.85, "gamma": 75.01}, "sites": [["Sr", "2i", 0.239, 0.0747, 0.1566], ["Sr", "2i", 0.2457, 0.7612, 0.497], ["Pb", "2i", 0.4105, 0.5974, 0.8359], ["Si", "2i", 0.1147, 0.616, 0.2143], ["Si", "2i", 0.2348, 0.0493, 0.7871], ["Si", "2i", 0.2519, 0.2659, 0.5164], ["O", "2i", 0.0359, 0.2383, 0.8705], ["O", "2i", 0.0554, 0.4345, 0.63], ["O", "2i", 0.1443, 0.8767, 0.7515], ["O", "2i", 0.164, 0.1319, 0.4389], ["O", "2i", 0.2609, 0.4175, 0.123], ["O", "2i", 0.2685, 0.7334, 0.2421], ["O", "2i", 0.367, 0.1381, 0.6313], ["O", "2i", 0.3788, 0.9624, 0.8859], ["O", "2i", 0.4197, 0.3812, 0.4144]], "relaxed_in": "r²SCAN", "before_relaxation": {"source": "a guess, made by putting other elements into another crystal's structure, and relaxing or resizing it with learned potentials", "space_group": "P-1", "cell": {"a": 6.974, "b": 7.019, "c": 9.85, "alpha": 86.77, "beta": 69.36, "gamma": 75.1}, "sites": [["Sr", "2i", 0.2408, 0.0668, 0.1594], ["Sr", "2i", 0.2468, 0.7601, 0.4976], ["Pb", "2i", 0.4067, 0.6046, 0.8361], ["Si", "2i", 0.117, 0.6086, 0.2158], ["Si", "2i", 0.2324, 0.0581, 0.7867], ["Si", "2i", 0.2523, 0.2669, 0.5155], ["O", "2i", 0.0325, 0.2491, 0.869], ["O", "2i", 0.0563, 0.4391, 0.6287], ["O", "2i", 0.1428, 0.8845, 0.7512], ["O", "2i", 0.1644, 0.1309, 0.4399], ["O", "2i", 0.2652, 0.4078, 0.1259], ["O", "2i", 0.2695, 0.7276, 0.2436], ["O", "2i", 0.3668, 0.1441, 0.6303], ["O", "2i", 0.3751, 0.9731, 0.8849], ["O", "2i", 0.4217, 0.3802, 0.4125]]}}, "notes_on_the_results": {"notes": ["Through its 6 O, Sr1 shares edges with 3 Sr and 1 Pb, and corners with 4 Pb and 6 Si. Through its 8 O, Sr2 shares edges with 4 Sr, 2 Pb and 2 Si, and corners with 6 Si. Through its 6 O, Pb shares edges with 3 Sr, 1 Pb and 2 Si, and corners with 4 Sr and 2 Si. Through its 4 O, Si1 shares an edge with 1 Pb, and corners with 4 Sr, 1 Pb and 2 Si (Si–O–Si 123 to 125°). Through its 4 O, Si2 shares an edge with 1 Pb, and corners with 5 Sr and 2 Si (Si–O–Si 123 to 124°). Through its 4 O, Si3 shares edges with 2 Sr, and corners with 3 Sr, 1 Pb and 2 Si (Si–O–Si 124 to 125°).", "The relaxed crystal is itself among the listed phases, one built by analogy with a form of Ca₂PbSi₃O₉.", "No moments survive from a start with parallel spins.", "The band gap is indirect, from a point near k = (0.19, −0.37, 0.33) to the zone-boundary point k = (0, 0.5, 0). At their nearest, the two edges' k-points lie 0.25 Å⁻¹ apart. The least direct gap lies at the zone-boundary point k = (0, 0.5, 0). Here k is in the reciprocal axes of the conventional cell."]}, "run_times": {"relaxation_and_ground_state": ["The learned potential PET-MAD, first guess at the structure, which DFT may not use (30 atoms): 13 s on 4 vCPUs (Intel Xeon).", "r²SCAN single point, 2 runs (30 atoms): 17 s (24 k-points, spin-polarised) and 22 s (120 k-points) on 16 vCPUs (Intel Xeon).", "r²SCAN single point (30 atoms, 18 k-points): 26 s on 4 vCPUs (Intel Xeon).", "r²SCAN relaxation (30 atoms, 24 k-points, 6 steps): 14 s on 16 vCPUs (Intel Xeon).", "r²SCAN single point with band energies, 3 runs (30 atoms, 24 k-points): from 13 s (bands at 15 k-points) to 32 s (bands at 105 k-points) on 16 vCPUs (Intel Xeon), summing to 65 s.", "r²SCAN+SOC single point with band energies, 2 runs (30 atoms, 18 k-points): 17 s (bands at 13 k-points) and 27 s (with a search for the band edges over many further k-points) on 16 vCPUs (Intel Xeon).", "Together these used 46 vCPU-minutes."]}}